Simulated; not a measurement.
{"formula": "MoS2", "space_group": "P6_3/mmc", "property": "point defect", "of": {"defect": "interstitial Co"}, "method": {"name": "r²SCAN+rVV10 supercell at one k-point, searched from several starting structures in PBEsol, corrected for its size, and set against HSE06's band edges, with the energies of the states that are stable or nearly so from a larger supercell of 114 atoms", "program": "VASP 6.6.1, with our DFT code for the band edges and the permittivity, and pydefect 0.10.1 for the correction", "known_error": "Twenty-nine levels of Ti to Cu, nearly all in tetrahedral semiconductors, were 0.2 eV from measured ones on average, but both in gaps of over 3.5 eV were 0.8 too high; formation energies were 0.5 eV off for Schottky and Frenkel pairs, nearly all in halides, and a like calculation of neutral oxygen vacancies was 0.8 eV off; those tests had no larger supercell."}, "notes": ["Charges from +3 to −1 were calculated, in a supercell of 54 atoms whose images lie 9.5 Å apart. There, at one mean-value k-point, away from Γ, VASP relaxed 30 defect structures with PBEsol, and then, with r²SCAN+rVV10, the best at each charge that the defect held. A relaxation stops, often at its first step in the second functional, once it is predicted to gain under 4 meV more in the first or 8 meV in the second, and that gain is counted. One that runs out of steps may have up to 50 meV left. The size correction (after Kumagai and Oba) uses a static permittivity of 5.8 to 14.8 by axis.", "Where Co has a partly filled d or f shell, its levels are less sure, since r²SCAN misplaces such a shell.", "Only its likeliest places were calculated, so a lower one may have been missed. Only the nearest neighbours are listed, so longer bonds may be left out."], "caution": "Some of these results are doubtful; see the notes after them.", "values": {"host_band_gap_eV": 1.47, "stable_charges": [1, 0, -1], "transition_levels": [{"charges": "+1/0", "above_valence_band_eV": 0.59, "below_conduction_band_eV": 0.88}, {"charges": "0/-1", "above_valence_band_eV": 0.86, "below_conduction_band_eV": 0.62}], "formation_energy_with_fermi_level_at_valence_band_top_eV": {"+2": 0.76, "+1": 0.57, "0": 1.16, "-1": 2.02}, "formation_energy_with_fermi_level_in_mid_gap_eV": 1.16, "growth_for_these_energies": {"favours_the_defect": "most", "chemical_potentials_from_elements_at_0_K_eV": {"Co": 0.0}, "in_equilibrium_with": ["elemental Co"]}, "unpaired_electrons": {"+1": 2, "0": 1, "-1": 0}, "capture_of_a_carrier": {"charge_before": -1, "captures": "hole", "zero_phonon_line_eV": 0.86, "relaxation_energy_eV": 0.09, "mean_phonon_energy_meV": 39, "huang_rhys_factor": 2.3, "classical_barrier_to_nonradiative_capture_eV": 1.64, "emission_peak_if_radiative_eV": 0.77, "emission_width_at_300_K_eV": 0.17}}, "structure": {"cell": {"a": 3.173, "c": 12.435}, "sites": [["Mo", "2c", "1/3", "2/3", 0.25], ["S", "4f", "1/3", "2/3", 0.6249]], "relaxed_in": "r²SCAN+rVV10", "starting_structure": "a measured one from the Crystallography Open Database"}, "ground_state": {"method": "r²SCAN+rVV10", "program": "our DFT code", "energy_above_hull_meV_per_atom": 0, "magnetic_order": "none"}, "notes_on_the_results": {"notes": ["Aligned by the mean electrostatic potential, HSE06's valence-band top lies 0.28 eV below r²SCAN+rVV10's, and its conduction-band bottom 0.18 eV above r²SCAN+rVV10's, whose gap is 1.02 eV with the supercell's settings. Unless it is said below, a deep level stays put while those edges move, so its depth changes by that edge's shift.", "With r²SCAN+rVV10, VASP also relaxed the states that are stable or nearly so in a larger supercell, of 114 atoms whose images lie 13.8 Å apart, and corrected them likewise. That changed their energies by +0.20 eV at +2, +0.06 eV at +1, 0.00 eV at 0 and +0.01 eV at −1. The results include those changes, while the structures, the relaxation that follows a capture and any other state's energy are the first cell's. Counting from the valence-band top, the first cell alone gave (+1/0) at 0.65 eV; (0/−1) at 0.85 eV.", "At a charge of +1, with two unpaired electrons and 74% of the atoms' spin on one Co, it has 4 S at 2.12 to 2.20 Å. At a charge of 0, with one unpaired electron and 59% of the atoms' spin on one Co, it has 4 S at 2.11 Å. At a charge of −1, it has 4 S at 2.07 to 2.11 Å.", "At a charge of −1 the defect can capture a hole from the valence-band top, which frees 0.86 eV. The atoms then move, by 0.9 amu^½ Å in mass-weighted distance, and give 0.09 eV to phonons, so the emission peaks at 0.77 eV. By the forces that set off that motion, the phonons' mean energy is 39 meV, and so the Huang–Rhys factor is 2.3. That makes the band 0.14 eV wide at half its height in the cold, and 0.17 eV at 300 K. The two states' parabolas cross 1.6 eV up, which is the classical barrier to capture without light. Any error in HSE06's gap passes into these energies. Stiff modes rule the phonons' mean energy, so the Huang–Rhys factor is a lower bound. This isn't the light of a transition within Co's own d or f shells, which wasn't calculated. In our tests in GaN, this method's emission peaks were 0.15 to 0.9 eV too low.", "With the Fermi level at the valence-band top, the formation energy is 1.95 eV at a charge of +3. By these runs that charge is never stable, and in a larger cell the defect may not keep it.", "The functionals r²SCAN+rVV10 and HSE06 agree that this defect can turn positive (a donor level) or negative (an acceptor level), and that it is stable at a charge of +1, 0 and −1. A level counts here however deep it is, and needn't dope the crystal. Further charges may be stable in HSE06. Of the levels that can be compared, (+1/0) differs most: r²SCAN+rVV10 and HSE06 put it 40% and 82% of the way up their gaps, and differ by 42% of the gap. These results aren't independent: the hybrid starts from r²SCAN+rVV10's structures and spins and tries no other charge, and r²SCAN+rVV10 takes HSE06's band edges. The defect wasn't calculated in DD-RSH-CAM.", "Across a series of dopants between the atoms in this crystal, r²SCAN+rVV10 and HSE06 mostly agree on the trend of the levels that both give as values. Among 18 dopants, 64 pairs of those levels have the same charges and lie at least 5% of the gap apart in some functional, and both put 55 of these pairs in the same order. That leaves out any level that one of them doesn't settle, on which they may agree less. On whether a dopant can turn positive, negative, both or neither anywhere in the gap, they agree for 22 of the 23 whose stable charges both give. DD-RSH-CAM has too few of those levels to be compared.", "The remaining notes are on the crystal's structure and ground state.", "At its size, the gap in r²SCAN+rVV10 is typically 20 to 40% too narrow, by our tests, and can be under half the real one."]}, "run_times": {"this_property": ["Our DFT code, r²SCAN single point, 2 runs (6 atoms): 4 s (98 k-points) and 9 s (432 k-points) on 4 vCPUs (Intel Xeon).", "Our DFT code, r²SCAN single point with band energies, 4 runs (6 atoms): from 7 s (98 k-points, bands at 8 k-points) to 11 s (98 k-points, bands at 79 k-points) on 4 vCPUs (Intel Xeon), summing to 34 s.", "Our DFT code, HSE06 single point with band energies (6 atoms, 243 k-points, bands at 4 k-points): 47 s on 16 vCPUs (Intel Xeon).", "Our DFT code, r²SCAN DFPT Γ-point phonons, permittivity and Born charges with their ground state (6 atoms, 243 k-points, further k-points of its own for the field's response): 12 s on 16 vCPUs (Intel Xeon).", "pydefect, finite-size charge corrections, 37 runs: 2 to 4 s each on 4 vCPUs, summing to 99 s.", "Its runs, timed or not, include those on the perfect crystal, and any on an element, but not those behind its hull of competing phases."]}}